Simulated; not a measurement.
{"series": "recombinative desorption, as the reaction changes (crystal: Si; face: (001)-2×1; cover of the other sites: none; site: neighbouring atoms of two dimers in one row; a guest atom: with one Ge atom in the nearest like top site that isn't bonded to the site)", "what_changes": "the reaction", "about": "These values are gathered from the members' own records, and the series may have further members that aren't given here. A pair of members is compared in the methods that have both. The methods disagree on it if two put it in opposite orders, each by more than any stated margin, and it's otherwise too close to tell if one is within that margin. Signs are counted likewise. A percentage is null where the mean size is within the margin. Agreement between methods doesn't show that they're right.", "quantities": [{"quantity": "the reaction energy, in eV", "methods_and_checks": ["Plane-wave PAW DFT on slabs in the DFT code, with no zero-point terms. A learned potential proposed the structures, r²SCAN+rVV10 converged them, and any other method is a single point on those. This sort of step missed our check against measurements. Against 6 measured barriers to the desorption of H₂ from Si, Ge and diamond, and of HCl and HBr from Ge, with zero-point terms added and the lowest of our mechanisms for each, r²SCAN+rVV10 was off by 0.33 eV on average (15% of their mean size), and too high in 4. On the same structures the error was 0.34 eV (15%) in HSE06-D3(BJ), 0.43 eV (19%) in rev-vdW-DF2, 0.49 eV (21%) in RPBE. Of 8 differences over 0.3 eV between those cases, r²SCAN+rVV10 had the right sign in 8, and was off by 0.63 eV (39%) on average. Most of the references rest on desorption peaks with an assumed prefactor, and are uncertain by about 15%. The largest misses, on diamond, are each for one mechanism. RPBE has no dispersion term, so can put a state that dispersion binds, as it does a large adsorbed molecule, far too high. The methods' agreement is therefore also counted without it."], "members": [{"member": "Cl* + H* → HCl(g), at neighbouring atoms of two dimers in one row (Si–Cl and Si–H)", "r²SCAN+rVV10": 2.64, "HSE06-D3(BJ)": 2.52, "rev-vdW-DF2": 2.17, "RPBE": 1.85}, {"member": "H* + H* → H₂(g), at neighbouring atoms of two dimers in one row (Si–H and Si–H)", "note": "Its own record lists a doubt. In one of its states a bare dimer is flat, and the methods disagree on what that costs.", "r²SCAN+rVV10": 1.95, "HSE06-D3(BJ)": 1.84, "rev-vdW-DF2": 1.49, "RPBE": 1.35}], "agreement": {"margin": 0.03, "all methods but RPBE": {"on_each_member's_sign": {"agree": 2, "disagree": 0}, "on_each_pair's_order": {"agree": 1, "disagree": 0}}, "all methods": {"on_each_member's_sign": {"agree": 2, "disagree": 0}, "on_each_pair's_order": {"agree": 1, "disagree": 0}}, "HSE06-D3(BJ) against r²SCAN+rVV10": {"on_each_member's_sign": {"agree": 2, "disagree": 0}, "on_each_pair's_order": {"agree": 1, "disagree": 0}, "mean_difference": -0.115, "mean_absolute_difference_as_percent_of_the_mean_size": 5.0, "mean_absolute_difference_in_changes_between_members_as_percent_of_their_mean_size": 1.4}, "rev-vdW-DF2 against r²SCAN+rVV10": {"on_each_member's_sign": {"agree": 2, "disagree": 0}, "on_each_pair's_order": {"agree": 1, "disagree": 0}, "mean_difference": -0.465, "mean_absolute_difference_as_percent_of_the_mean_size": 20.3, "mean_absolute_difference_in_changes_between_members_as_percent_of_their_mean_size": 1.4}, "RPBE against r²SCAN+rVV10": {"on_each_member's_sign": {"agree": 2, "disagree": 0}, "on_each_pair's_order": {"agree": 1, "disagree": 0}, "mean_difference": -0.695, "mean_absolute_difference_as_percent_of_the_mean_size": 30.3, "mean_absolute_difference_in_changes_between_members_as_percent_of_their_mean_size": 27.5}}}]}